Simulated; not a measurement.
{"material": "Si₀.₅₉₃₇₅Ge₀.₄₀₆₂₅/Si₀.₉₃₇₅Ge₀.₀₆₂₅ on Si(110)", "family": "junctions of silicon, germanium and tin", "design": {"substrate": "Si", "face": "110", "first": "Si0.59375Ge0.40625", "second": "Si0.9375Ge0.0625"}, "junction": "Si₀.₅₉₃₇₅Ge₀.₄₀₆₂₅/Si₀.₉₃₇₅Ge₀.₀₆₂₅ on Si(110)", "substrate": "Si", "face": "110", "method": "VASP. Each layer is strained to the substrate's lattice and relaxed in r²SCAN+rVV10. Its band edges are HSE06's, plus the shift that spin–orbit coupling gives the valence edge in r²SCAN. A superlattice of the two, relaxed in r²SCAN, lines them up. An alloy's conduction edge is the centre of its lowest unfolded valley. Its valence edge comes from the centre of its cell's three top levels, split again by the standard three-band formula, with its parents' calculated splitting under this strain and the cell's own strength of spin–orbit coupling.", "check_against_measurements": {"summary": "Against 19 measured junctions on (001), the barrier for holes missed by 0.10 eV on average, which passed narrowly. Most were measured by only one laboratory each, 17 have pure silicon as one side, and only three differ in tin, by up to 10%. The four barriers for electrons all join silicon to alloys with at most 35% germanium, so those in germanium-rich or tin alloys are unchecked, as are junctions of germanium with its tin alloys, the (110) face and the gaps.", "properties": {"barrier for holes": {"bar": "met", "least_change_taken_as_resolved": "0.2 eV"}, "barrier for electrons": {"bar": "missed, with only four measured junctions against the six needed, though those were 0.05 eV off on average", "least_change_taken_as_resolved": "0.2 eV"}}}, "limits": "The atoms are at rest and the interfaces abrupt. Each layer is taken as coherent and uniform, whether or not it could be grown so. This method's gaps are mostly too small, by up to about 0.3 eV in cubic III–V compounds, 0.5 in cubic II–VI ones and 0.9 in ZnO, so it can close a narrow gap that is really open. Against the centre of the top levels in cells of 256 atoms, in r²SCAN without spin–orbit coupling, an alloy's valence edge was mostly within 0.04 eV, but up to 0.12 too low in alloys of very unlike anions, whose highest, partly localised level lay up to 0.18 above it. The small cell also mixes the valleys, so the conduction edge can lie 0.3 eV above the cell's lowest level, and is then uncertain by about 0.1.", "definition": "A barrier is the step in energy that a carrier meets in passing from the first layer into the second, as the mean of the superlattice's two interfaces. For electrons it is the second layer's conduction edge less the first's, and for holes the first layer's valence edge less the second's.", "barriers_eV": {"HSE06": {"electrons": -0.081, "holes": 0.357}, "HSE06 with spin–orbit coupling": {"electrons": -0.081, "holes": 0.376}}, "alignment_as_calculated": "of type II, with electrons in the second layer and holes in the first, whose edges lie 0.69 eV apart, though its smaller barrier is near enough to zero for the method's error to change the type", "first_layer": {"material": "Si0.59375Ge0.40625", "cell": "one special quasirandom structure of 32 atoms", "unstrained_a_by_Vegards_law_A": 5.521, "mean_strain_in_plane_percent": -1.61, "strain_along_growth_axis_percent": 0.57, "mean_tensile_stress_in_plane_GPa": -3.1, "mean_bond_lengths_A": {"Ge–Ge": 2.411, "Si–Ge": 2.379, "Si–Si": 2.338}, "band_gap_eV": {"HSE06": 0.811, "HSE06 with spin–orbit coupling": 0.772}, "HSE06_valleys_above_conduction_edge_eV": {"Δ": [0.17, 0.16, 0.0], "X": [0.27, 0.27, 0.05], "L": [0.95, 0.92, 0.67, 0.66], "Γ": [1.94]}, "splitting_of_top_two_valence_bands_from_its_parents_under_this_strain_eV": 0.085, "small_cells_own_highest_level_above_the_valence_edge_eV": 0.003, "structure_before_relaxing": {"cell_A": [[7.682, 0.0, 0.0], [0.0, 10.864, 0.0], [0.0, 0.0, 7.884]], "symbols": ["Ge", "Si", "Si", "Si", "Ge", "Si", "Ge", "Si", "Ge", "Ge", "Si", "Si", "Si", "Ge", "Ge", "Ge", "Ge", "Si", "Si", "Si", "Si", "Si", "Si", "Ge", "Si", "Si", "Si", "Ge", "Si", "Ge", "Ge", "Si"], "positions_A": [[0.0, 0.0, 0.986], [0.0, 1.358, 2.957], [1.92, 2.716, 2.957], [1.92, 4.074, 0.986], [0.0, 0.0, 4.928], [0.0, 1.358, 6.899], [1.92, 2.716, 6.899], [1.92, 4.074, 4.928], [0.0, 5.432, 0.986], [0.0, 6.79, 2.957], [1.92, 8.148, 2.957], [1.92, 9.506, 0.986], [0.0, 5.432, 4.928], [0.0, 6.79, 6.899], [1.92, 8.148, 6.899], [1.92, 9.506, 4.928], [3.841, 0.0, 0.986], [3.841, 1.358, 2.957], [5.762, 2.716, 2.957], [5.762, 4.074, 0.986], [3.841, 0.0, 4.928], [3.841, 1.358, 6.899], [5.762, 2.716, 6.899], [5.762, 4.074, 4.928], [3.841, 5.432, 0.986], [3.841, 6.79, 2.957], [5.762, 8.148, 2.957], [5.762, 9.506, 0.986], [3.841, 5.432, 4.928], [3.841, 6.79, 6.899], [5.762, 8.148, 6.899], [5.762, 9.506, 4.928]]}, "structure_after_relaxing": {"cell_A": [[7.682, 0.0, 0.0], [0.0, 10.864, 0.0], [0.0, 0.0, 7.853]], "symbols": ["Ge", "Si", "Si", "Si", "Ge", "Si", "Ge", "Si", "Ge", "Ge", "Si", "Si", "Si", "Ge", "Ge", "Ge", "Ge", "Si", "Si", "Si", "Si", "Si", "Si", "Ge", "Si", "Si", "Si", "Ge", "Si", "Ge", "Ge", "Si"], "positions_A": [[0.026, 0.033, 0.996], [0.003, 1.405, 2.941], [1.929, 2.729, 2.955], [1.952, 4.051, 1.013], [-0.03, 0.041, 4.894], [-0.019, 1.374, 6.875], [1.932, 2.736, 6.861], [1.925, 4.077, 4.875], [-0.007, 5.388, 0.995], [-0.0, 6.801, 2.971], [1.952, 8.151, 2.924], [1.926, 9.494, 1.011], [0.024, 5.41, 4.894], [0.004, 6.749, 6.844], [1.929, 8.174, 6.894], [1.953, 9.52, 4.877], [3.816, 0.04, 0.992], [3.839, 1.379, 2.968], [5.755, 2.709, 2.924], [5.729, 4.029, 0.99], [3.869, 0.044, 4.897], [3.861, 1.348, 6.847], [5.751, 2.713, 6.892], [5.758, 4.055, 4.901], [3.848, 5.41, 1.018], [3.84, 6.773, 2.943], [5.729, 8.145, 2.977], [5.758, 9.484, 1.015], [3.817, 5.431, 4.873], [3.836, 6.719, 6.874], [5.752, 8.166, 6.836], [5.729, 9.515, 4.874]]}}, "second_layer": {"material": "Si0.9375Ge0.0625", "cell": "one special quasirandom structure of 32 atoms", "unstrained_a_by_Vegards_law_A": 5.445, "mean_strain_in_plane_percent": -0.24, "strain_along_growth_axis_percent": 0.09, "mean_tensile_stress_in_plane_GPa": -0.4, "mean_bond_lengths_A": {"Si–Ge": 2.383, "Si–Si": 2.351}, "band_gap_eV": {"HSE06": 1.087, "HSE06 with spin–orbit coupling": 1.068}, "HSE06_valleys_above_conduction_edge_eV": {"Δ": [0.02, 0.02, 0.0], "X": [0.15, 0.13, 0.11], "L": [1.07, 1.07, 1.03, 1.03], "Γ": [2.15]}, "splitting_of_top_two_valence_bands_from_its_parents_under_this_strain_eV": 0.019, "small_cells_own_highest_level_above_the_valence_edge_eV": -0.001, "structure_before_relaxing": {"cell_A": [[7.682, 0.0, 0.0], [0.0, 10.864, 0.0], [0.0, 0.0, 7.711]], "symbols": ["Si", "Si", "Si", "Si", "Si", "Si", "Si", "Si", "Si", "Si", "Si", "Si", "Si", "Ge", "Si", "Si", "Si", "Si", "Si", "Si", "Si", "Si", "Si", "Si", "Si", "Si", "Si", "Si", "Si", "Si", "Si", "Ge"], "positions_A": [[0.0, 0.0, 0.964], [0.0, 1.358, 2.892], [1.92, 2.716, 2.892], [1.92, 4.074, 0.964], [0.0, 0.0, 4.82], [0.0, 1.358, 6.748], [1.92, 2.716, 6.748], [1.92, 4.074, 4.82], [0.0, 5.432, 0.964], [0.0, 6.79, 2.892], [1.92, 8.148, 2.892], [1.92, 9.506, 0.964], [0.0, 5.432, 4.82], [0.0, 6.79, 6.748], [1.92, 8.148, 6.748], [1.92, 9.506, 4.82], [3.841, 0.0, 0.964], [3.841, 1.358, 2.892], [5.762, 2.716, 2.892], [5.762, 4.074, 0.964], [3.841, 0.0, 4.82], [3.841, 1.358, 6.748], [5.762, 2.716, 6.748], [5.762, 4.074, 4.82], [3.841, 5.432, 0.964], [3.841, 6.79, 2.892], [5.762, 8.148, 2.892], [5.762, 9.506, 0.964], [3.841, 5.432, 4.82], [3.841, 6.79, 6.748], [5.762, 8.148, 6.748], [5.762, 9.506, 4.82]]}, "structure_after_relaxing": {"cell_A": [[7.682, 0.0, 0.0], [0.0, 10.864, 0.0], [0.0, 0.0, 7.707]], "symbols": ["Si", "Si", "Si", "Si", "Si", "Si", "Si", "Si", "Si", "Si", "Si", "Si", "Si", "Ge", "Si", "Si", "Si", "Si", "Si", "Si", "Si", "Si", "Si", "Si", "Si", "Si", "Si", "Si", "Si", "Si", "Si", "Ge"], "positions_A": [[0.001, 0.0, 0.963], [0.004, 1.361, 2.887], [1.924, 2.717, 2.887], [1.924, 4.068, 0.967], [0.023, 0.02, 4.817], [0.004, 1.361, 6.747], [1.92, 2.723, 6.747], [1.924, 4.069, 4.813], [0.004, 5.409, 0.988], [0.003, 6.784, 2.887], [1.921, 8.149, 2.89], [1.924, 9.509, 0.967], [-0.0, 5.415, 4.794], [0.003, 6.783, 6.748], [1.943, 8.169, 6.745], [1.924, 9.51, 4.814], [3.84, 0.005, 0.967], [3.838, 1.361, 2.887], [5.758, 2.712, 2.891], [5.758, 4.067, 0.967], [3.818, 0.025, 4.814], [3.838, 1.362, 6.747], [5.762, 2.717, 6.744], [5.758, 4.068, 4.814], [3.837, 5.429, 0.964], [3.838, 6.784, 2.887], [5.761, 8.13, 2.866], [5.758, 9.509, 0.966], [3.841, 5.435, 4.817], [3.837, 6.785, 6.747], [5.738, 8.149, 6.767], [5.758, 9.509, 4.813]]}}, "superlattice_before_relaxing": {"cell_A": [[7.682, 0.0, 0.0], [0.0, 10.864, 0.0], [0.0, 0.0, 31.12]], "symbols": ["Ge", "Si", "Si", "Si", "Ge", "Si", "Ge", "Si", "Ge", "Ge", "Si", "Si", "Si", "Ge", "Ge", "Ge", "Ge", "Si", "Si", "Si", "Si", "Si", "Si", "Ge", "Si", "Si", "Si", "Ge", "Si", "Ge", "Ge", "Si", "Ge", "Si", "Si", "Si", "Ge", "Si", "Ge", "Si", "Ge", "Ge", "Si", "Si", "Si", "Ge", "Ge", "Ge", "Ge", "Si", "Si", "Si", "Si", "Si", "Si", "Ge", "Si", "Si", "Si", "Ge", "Si", "Ge", "Ge", "Si", "Si", "Si", "Si", "Si", "Si", "Si", "Si", "Si", "Si", "Si", "Si", "Si", "Si", "Ge", "Si", "Si", "Si", "Si", "Si", "Si", "Si", "Si", "Si", "Si", "Si", "Si", "Si", "Si", "Si", "Si", "Si", "Ge", "Si", "Si", "Si", "Si", "Si", "Si", "Si", "Si", "Si", "Si", "Si", "Si", "Si", "Ge", "Si", "Si", "Si", "Si", "Si", "Si", "Si", "Si", "Si", "Si", "Si", "Si", "Si", "Si", "Si", "Si", "Si", "Ge"], "positions_A": [[0.026, 0.033, 0.996], [0.003, 1.405, 2.941], [1.929, 2.729, 2.955], [1.952, 4.051, 1.013], [7.652, 0.041, 4.894], [7.663, 1.374, 6.875], [1.932, 2.736, 6.861], [1.925, 4.077, 4.875], [7.675, 5.388, 0.995], [7.682, 6.801, 2.971], [1.952, 8.151, 2.924], [1.926, 9.494, 1.011], [0.024, 5.41, 4.894], [0.004, 6.749, 6.844], [1.929, 8.174, 6.894], [1.953, 9.52, 4.877], [3.816, 0.04, 0.992], [3.839, 1.379, 2.968], [5.755, 2.709, 2.924], [5.729, 4.029, 0.99], [3.869, 0.044, 4.897], [3.861, 1.348, 6.847], [5.751, 2.713, 6.892], [5.758, 4.055, 4.901], [3.848, 5.41, 1.018], [3.84, 6.773, 2.943], [5.729, 8.145, 2.977], [5.758, 9.484, 1.015], [3.817, 5.431, 4.873], [3.836, 6.719, 6.874], [5.752, 8.166, 6.836], [5.729, 9.515, 4.874], [0.026, 0.033, 8.848], [0.003, 1.405, 10.794], [1.929, 2.729, 10.807], [1.952, 4.051, 8.866], [7.652, 0.041, 12.747], [7.663, 1.374, 14.728], [1.932, 2.736, 14.713], [1.925, 4.077, 12.728], [7.675, 5.388, 8.847], [7.682, 6.801, 10.824], [1.952, 8.151, 10.777], [1.926, 9.494, 8.864], [0.024, 5.41, 12.747], [0.004, 6.749, 14.697], [1.929, 8.174, 14.746], [1.953, 9.52, 12.73], [3.816, 0.04, 8.844], [3.839, 1.379, 10.821], [5.755, 2.709, 10.777], [5.729, 4.029, 8.843], [3.869, 0.044, 12.749], [3.861, 1.348, 14.7], [5.751, 2.713, 14.745], [5.758, 4.055, 12.753], [3.848, 5.41, 8.871], [3.84, 6.773, 10.795], [5.729, 8.145, 10.829], [5.758, 9.484, 8.867], [3.817, 5.431, 12.725], [3.836, 6.719, 14.727], [5.752, 8.166, 14.688], [5.729, 9.515, 12.727], [0.001, 0.0, 16.668], [0.004, 1.361, 18.592], [1.924, 2.717, 18.592], [1.924, 4.068, 16.672], [0.023, 0.02, 20.522], [0.004, 1.361, 22.452], [1.92, 2.723, 22.453], [1.924, 4.069, 20.519], [0.004, 5.409, 16.693], [0.003, 6.784, 18.592], [1.921, 8.149, 18.595], [1.924, 9.509, 16.672], [7.682, 5.415, 20.499], [0.003, 6.783, 22.453], [1.943, 8.169, 22.45], [1.924, 9.51, 20.519], [3.84, 0.005, 16.672], [3.838, 1.361, 18.592], [5.758, 2.712, 18.596], [5.758, 4.067, 16.672], [3.818, 0.025, 20.519], [3.838, 1.362, 22.452], [5.762, 2.717, 22.449], [5.758, 4.068, 20.519], [3.837, 5.429, 16.669], [3.838, 6.784, 18.592], [5.761, 8.13, 18.572], [5.758, 9.509, 16.671], [3.841, 5.435, 20.522], [3.837, 6.785, 22.452], [5.738, 8.149, 22.472], [5.758, 9.509, 20.518], [0.001, 0.0, 24.376], [0.004, 1.361, 26.299], [1.924, 2.717, 26.299], [1.924, 4.068, 24.379], [0.023, 0.02, 28.23], [0.004, 1.361, 30.16], [1.92, 2.723, 30.16], [1.924, 4.069, 28.226], [0.004, 5.409, 24.4], [0.003, 6.784, 26.3], [1.921, 8.149, 26.302], [1.924, 9.509, 24.379], [7.682, 5.415, 28.206], [0.003, 6.783, 30.161], [1.943, 8.169, 30.157], [1.924, 9.51, 28.227], [3.84, 0.005, 24.379], [3.838, 1.361, 26.3], [5.758, 2.712, 26.303], [5.758, 4.067, 24.38], [3.818, 0.025, 28.226], [3.838, 1.362, 30.16], [5.762, 2.717, 30.156], [5.758, 4.068, 28.226], [3.837, 5.429, 24.376], [3.838, 6.784, 26.299], [5.761, 8.13, 26.279], [5.758, 9.509, 24.379], [3.841, 5.435, 28.229], [3.837, 6.785, 30.16], [5.738, 8.149, 30.179], [5.758, 9.509, 28.226]]}, "superlattice_after_relaxing": {"cell_A": [[7.682, 0.0, 0.0], [0.0, 10.864, 0.0], [0.0, 0.0, 31.12]], "symbols": ["Ge", "Si", "Si", "Si", "Ge", "Si", "Ge", "Si", "Ge", "Ge", "Si", "Si", "Si", "Ge", "Ge", "Ge", "Ge", "Si", "Si", "Si", "Si", "Si", "Si", "Ge", "Si", "Si", "Si", "Ge", "Si", "Ge", "Ge", "Si", "Ge", "Si", "Si", "Si", "Ge", "Si", "Ge", "Si", "Ge", "Ge", "Si", "Si", "Si", "Ge", "Ge", "Ge", "Ge", "Si", "Si", "Si", "Si", "Si", "Si", "Ge", "Si", "Si", "Si", "Ge", "Si", "Ge", "Ge", "Si", "Si", "Si", "Si", "Si", "Si", "Si", "Si", "Si", "Si", "Si", "Si", "Si", "Si", "Ge", "Si", "Si", "Si", "Si", "Si", "Si", "Si", "Si", "Si", "Si", "Si", "Si", "Si", "Si", "Si", "Si", "Si", "Ge", "Si", "Si", "Si", "Si", "Si", "Si", "Si", "Si", "Si", "Si", "Si", "Si", "Si", "Ge", "Si", "Si", "Si", "Si", "Si", "Si", "Si", "Si", "Si", "Si", "Si", "Si", "Si", "Si", "Si", "Si", "Si", "Ge"], "positions_A": [[0.029, 0.02, 0.982], [0.003, 1.4, 2.926], [1.93, 2.727, 2.944], [1.956, 4.044, 0.996], [7.651, 0.045, 4.888], [7.662, 1.373, 6.874], [1.931, 2.734, 6.858], [1.925, 4.068, 4.869], [7.682, 5.39, 0.994], [7.683, 6.799, 2.974], [1.954, 8.15, 2.916], [1.93, 9.469, 0.98], [0.025, 5.405, 4.895], [0.005, 6.746, 6.846], [1.93, 8.174, 6.887], [1.954, 9.524, 4.868], [3.812, 0.037, 0.99], [3.84, 1.376, 2.967], [5.753, 2.712, 2.909], [5.725, 4.044, 0.978], [3.87, 0.048, 4.899], [3.862, 1.349, 6.851], [5.751, 2.711, 6.89], [5.759, 4.047, 4.894], [3.841, 5.435, 0.99], [3.84, 6.767, 2.939], [5.727, 8.145, 2.977], [5.753, 9.47, 1.0], [3.817, 5.422, 4.866], [3.836, 6.716, 6.868], [5.752, 8.164, 6.835], [5.729, 9.516, 4.874], [0.026, 0.033, 8.85], [0.004, 1.407, 10.796], [1.929, 2.732, 10.807], [1.952, 4.048, 8.863], [7.651, 0.038, 12.746], [7.656, 1.35, 14.746], [1.926, 2.717, 14.715], [1.925, 4.068, 12.735], [7.676, 5.387, 8.852], [7.683, 6.794, 10.834], [1.953, 8.147, 10.776], [1.926, 9.492, 8.862], [0.023, 5.408, 12.765], [-0.002, 6.744, 14.726], [1.924, 8.178, 14.748], [1.954, 9.52, 12.727], [3.817, 0.039, 8.849], [3.839, 1.381, 10.827], [5.755, 2.71, 10.776], [5.73, 4.027, 8.84], [3.871, 0.047, 12.757], [3.867, 1.332, 14.727], [5.756, 2.709, 14.75], [5.758, 4.049, 12.756], [3.848, 5.406, 8.865], [3.84, 6.764, 10.792], [5.728, 8.138, 10.83], [5.758, 9.481, 8.869], [3.818, 5.428, 12.728], [3.842, 6.735, 14.721], [5.756, 8.193, 14.707], [5.729, 9.513, 12.724], [-0.004, 0.015, 16.682], [0.004, 1.367, 18.607], [1.922, 2.72, 18.601], [1.92, 4.073, 16.688], [0.025, 0.018, 20.528], [0.004, 1.365, 22.454], [1.92, 2.726, 22.454], [1.924, 4.074, 20.523], [-0.004, 5.405, 16.693], [0.002, 6.785, 18.589], [1.92, 8.15, 18.602], [1.92, 9.536, 16.703], [7.681, 5.417, 20.497], [0.003, 6.786, 22.451], [1.945, 8.17, 22.457], [1.925, 9.509, 20.527], [3.844, 0.01, 16.674], [3.837, 1.368, 18.592], [5.76, 2.709, 18.611], [5.761, 4.051, 16.684], [3.816, 0.027, 20.516], [3.837, 1.365, 22.449], [5.761, 2.72, 22.451], [5.757, 4.074, 20.524], [3.844, 5.401, 16.698], [3.838, 6.787, 18.595], [5.762, 8.129, 18.57], [5.762, 9.525, 16.686], [3.841, 5.44, 20.527], [3.837, 6.786, 22.459], [5.737, 8.151, 22.473], [5.757, 9.511, 20.518], [0.0, 0.003, 24.374], [0.003, 1.36, 26.298], [1.924, 2.715, 26.3], [1.924, 4.069, 24.383], [0.025, 0.024, 28.23], [0.009, 1.387, 30.141], [1.926, 2.741, 30.158], [1.924, 4.075, 28.219], [0.003, 5.409, 24.396], [0.003, 6.788, 26.29], [1.92, 8.153, 26.304], [1.924, 9.513, 24.382], [7.683, 5.414, 28.188], [0.008, 6.787, 30.131], [1.949, 8.164, 30.156], [1.925, 9.513, 28.23], [3.84, 0.009, 24.375], [3.838, 1.362, 26.295], [5.758, 2.711, 26.304], [5.758, 4.068, 24.382], [3.816, 0.026, 28.219], [3.832, 1.382, 30.132], [5.756, 2.722, 30.151], [5.758, 4.072, 28.223], [3.838, 5.43, 24.382], [3.838, 6.79, 26.302], [5.761, 8.135, 26.278], [5.757, 9.513, 24.378], [3.84, 5.433, 28.226], [3.832, 6.768, 30.165], [5.733, 8.123, 30.164], [5.757, 9.513, 28.231]]}, "run_times": ["r²SCAN+rVV10 relaxation of a strained layer in VASP, 2 runs (32 atoms): 583 to 766 s each on 16 vCPUs (AMD EPYC, Intel Xeon).", "r²SCAN and HSE06 levels of a strained layer in VASP, 2 runs (32 atoms): 427 to 1,350 s each on 16 vCPUs (AMD EPYC).", "r²SCAN levels of a strained layer, without and with spin–orbit coupling, in VASP, 2 runs (32 atoms): 340 to 362 s each on 16 vCPUs (AMD EPYC).", "r²SCAN relaxation of the superlattice in VASP (128 atoms): 703 s on 60 vCPUs (AMD EPYC)."]}